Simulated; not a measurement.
{"formula": "TiCrB4", "space_group": "P6/mmm", "property": "magnetocrystalline anisotropy and orbital moments", "method": {"name": "r²SCAN with spin–orbit coupling, in the projected form, by second variation, summed by tetrahedra", "program": "dft", "known_error": "On 20 ferromagnetic metals in our tests, given their measured structures and orders, it had the measured easy direction for 16 and the anisotropy constant within a factor of two for 10, but another order can reverse its sign. r²SCAN has no unique form for spins that can tilt. On 60 random magnets with small cells, in the DFT code but with smearing, older PAW data and coarser k-meshes, the spin–orbit part in its multicollinear form, which we trust less, differed from the projected form's by a median of 21%, and had the other sign for 6. In the projected form, second variation came within 10% of self-consistent runs for 56 of the 58 of those that had both."}, "notes": ["The anisotropy is for 0 K, and includes the dipolar energy. We haven't tested the orbital moments against measurements.", "The remaining notes are on the crystal's structure and ground state.", "r²SCAN puts the magnetic metals Cr, Fe and Co too low in energy beside many of their compounds, so one that has been made can seem unstable, most of all where that element is among its competing phases.", "r²SCAN can give a metal moments that are too large, or that the real one lacks, and can choose the wrong order."], "caution": "Some of these results are doubtful; see the notes after them.", "structure": {"cell": {"a": 3.019, "c": 6.207}, "sites": [["Ti", "1a", 0, 0, 0], ["Cr", "1b", 0, 0, 0.5], ["B", "4h", "1/3", "2/3", 0.2587]], "relaxed_in": "r²SCAN", "starting_structure": "a calculated one from the Materials Project"}, "values": {"anisotropy_constant_MJ_per_m3": -0.001, "anisotropy_energy_meV_per_magnetic_atom": -0.0003, "easy_plane_at_right_angles_to": "c", "direction_is_clear_of_the_k_point_error": false, "spin_magnetisation_T": 0.47, "orbital_moments_μB": {"spins along c": {"Ti": -0.005, "Cr": -0.018}, "spins along a": {"Ti": -0.008, "Cr": -0.017}}}, "ground_state": {"method": "r²SCAN", "program": "dft", "energy_above_hull_meV_per_atom": 14, "magnetic_order": "ferromagnetic"}, "notes_on_the_results": {"notes": ["Spin–orbit coupling is added to the collinear state by second variation. In r²SCAN the spin moments within atomic spheres are Ti −0.08, Cr 2.05 μB.", "The spins come out lying in the plane at right angles to c. Along c they cost 0.0003 meV per magnetic atom more, so K = −0.0010 MJ/m³, to within about 0.0266 from the k-points and how they are summed. K is too near its error, so which direction is easier isn't settled.", "In meV per magnetic atom, the energy along a less that along c is made of +0.040 from spin–orbit coupling in second variation with smearing, +0.004 from removing the smearing and −0.044 from the dipolar fields between the atoms (without a sample's shape). Half the change in each element's spin–orbit energy is Ti +0.005, Cr +0.036, B +0.000. That splits what two elements cause together equally between them, and would add up to the first part if second order were exact.", "Orbital moments are means over a site's atoms, projected on orthogonalised (Löwdin) atomic orbitals, in second variation, and positive where parallel to the atom's spin.", "The anisotropy field 2|K|/M would be 0.0053 T, but no field, magnetic hardness or energy product is given as a value, since K's sign isn't settled.", "The dipolar part is summed over the spin density of the run without spin–orbit coupling. It leaves out each atom's field on itself, taking an atom to be all the points that lie nearest to it. With touching spheres as the atoms, it would be −0.045 meV per magnetic atom, in place of −0.044.", "In its projected form, r²SCAN sees the spin density only along the direction that is being tested, so a tilt of the spins away from that direction has no exchange field.", "The finest k-mesh has 6,912 points. The directions' energies are summed on it by tetrahedra, which have no smearing but converge more slowly with the k-mesh. The density, the spin and orbital moments and the elements' shares have a Gaussian smearing of 0.1 eV. The PAW data and the cutoff, of 528 eV, are the defaults of the DFT code."]}, "run_times": {"this_property": ["r²SCAN single point (6 atoms, 864 k-points, spin-polarised): 20 s on 4 vCPUs (Intel Xeon).", "NumPy and SciPy, dipolar sum over the spin density: 6 s on 4 vCPUs (Intel Xeon).", "r²SCAN single point with force-theorem magnetic anisotropy, continued from the converged state (6 atoms, 864 k-points, 6,912-point k-mesh for the non-self-consistent bands, spin-polarised): 1.7 min on 4 vCPUs (Intel Xeon).", "Together these used 8.6 vCPU-minutes."]}}